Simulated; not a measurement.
{"material": "amorphous Zr₄₉Sc₃₂Hf₁₉ oxynitride with 9% N", "family": "amorphous high-κ oxides", "design": {"base": "Zr", "second": "Sc", "second_percent": 32, "third": "Hf", "third_percent": 19, "fourth": null, "fourth_percent": 0, "nitrogen": 9}, "nominal_atomic_percent": {"Hf": 6.88, "N": 5.74, "O": 58.04, "Sc": 11.59, "Zr": 17.75}, "method": "One cell of this glass, which learned potentials quenched from the melt and DFT then relaxed. One cell's values scatter about the glass's. Springs kept the hot anions from pairing. So fast a quench leaves more disorder than a real glass has, and the composition may really crystallise or unmix. VASP then calculated the cells in r²SCAN+rVV10 at one k-point, without spin. A cell counts as relaxed if no force is over 0.15 eV/Å. A learned potential proposes how the ions follow a strain or a field, and directions in which it slides are pinned. That can leave one cell's modulus a fifth too high. The moduli are Voigt's averages, an upper bound. Neighbours are counted within 1.32 times the cation's usual distance to its three nearest anions, and their means are over the cations. The mean bond length averages each kind of bond's median. The formation energy is from the elements' crystals and molecules, whose runs had their own cutoff and k-meshes, with no correction. The electrons' responses are plain r²SCAN's. The spectrum is of independent electrons on a finer mesh, with the empty bands raised by HSE06's shift. Tauc's line is fitted where α is 30,000 to 200,000 per cm, and no gap is given where it ends well below the cells' lowest transitions. The index is at 633 nm, from ε∞ in a finite field, with that spectrum's dispersion.", "check_against_measurements": {"summary": "Against measurements on dense films and bulk glasses of oxides and oxynitrides, this method's mean error, and its root-mean-square error in a change, were: density 1% low and 5% (45 cases); Young's modulus 18% low and 21% (29 cases); index 1% high and 3% (34 cases); dielectric constant κ 3% low and 37% (76 cases); Tauc gap 13% low and 23% (31 cases, and 1 with no value). Over amorphous materials of all sorts, they were 1% high and 2% for 50 bond lengths, and 1% high and 13% for 53 coordination numbers. No formation energy or thermal conductivity was compared.", "properties": {"density": {"bar": "met", "least_change_taken_as_resolved": "12%"}, "Young's modulus": {"bar": "missed, with an error in a change of 21% (23% among films), against a bar of 11% and 64% for predicting no change", "least_change_taken_as_resolved": "26%"}, "refractive index": {"bar": "missed, with an error in a change of 4.1% among films, against a bar of 3.5% and 19% for predicting no change", "least_change_taken_as_resolved": "7%"}, "dielectric constant κ": {"bar": "missed, with an error in a change of 37% (45% among films), against a bar of 15% and 90% for predicting no change", "least_change_taken_as_resolved": "57%"}, "Tauc gap": {"bar": "missed, with an error in a change of 23%, against a bar of 9% and 39% for predicting no change", "least_change_taken_as_resolved": "26%"}, "mean bond length": {"bar": "missed, with an error in a change of 2.7% among films, against a bar of 2% and 22% for predicting no change", "least_change_taken_as_resolved": "4%"}, "mean coordination number": {"bar": "missed, with an error in a change of 13% (15% among films), against a bar of 10% and 69% for predicting no change", "least_change_taken_as_resolved": "17%"}}}, "known_limit": "In the comparison with measurements, five of nine films with much La or Zr had a calculated κ of 1.6 to 1.8 times the measured one, though two of LaLuO₃ had a third too little. So a rise in κ that comes from adding either may not be real.", "atoms_in_the_cell": {"Hf": 7, "N": 6, "O": 59, "Sc": 12, "Zr": 18}, "density_g_per_cm3": 5.586, "youngs_modulus_gpa": 123.791, "mean_coordination": 5.919, "mean_bond_length_angstrom": 2.114, "formation_energy_ev_per_atom": -3.492, "bulk_modulus_gpa": 107.966, "shear_modulus_gpa": 47.288, "failures": [], "structure_from_the_learned_potential": {"cubic_cell_side_angstrom": 10.985, "positions_angstrom": {"Hf": [[7.478, 8.369, 2.987], [2.508, 5.052, 2.246], [4.297, 0.048, 3.514], [10.39, 6.108, 4.126], [7.749, 1.796, 8.455], [9.07, 6.477, 0.756], [5.469, 4.377, 8.541]], "N": [[7.955, 10.2, 1.878], [9.656, 4.245, 4.837], [0.375, 2.113, 4.928], [7.275, 3.628, 9.394], [4.082, 3.737, 1.418], [9.442, 4.791, 10.583]], "O": [[1.256, 3.539, 2.866], [4.863, 10.288, 5.374], [5.963, 0.828, 2.755], [6.062, 2.88, 7.133], [10.514, 8.61, 8.116], [5.709, 7.538, 5.254], [8.936, 2.714, 7.114], [2.32, 0.831, 3.309], [1.246, 6.507, 3.258], [4.182, 1.704, 4.834], [7.446, 8.59, 7.583], [2.75, 7.379, 5.693], [9.076, 10.879, 8.12], [7.061, 9.461, 10.192], [1.478, 10.05, 5.711], [8.118, 2.7, 3.497], [0.548, 9.629, 2.912], [5.343, 5.946, 10.151], [4.084, 5.311, 7.438], [6.544, 0.295, 7.819], [10.857, 6.964, 0.064], [0.755, 5.374, 5.836], [8.14, 7.108, 9.918], [4.032, 0.113, 1.345], [6.812, 4.807, 5.075], [1.946, 5.405, 0.454], [6.992, 4.067, 1.523], [3.692, 0.627, 7.854], [4.137, 3.098, 9.421], [10.131, 9.474, 10.617], [9.899, 10.677, 5.775], [2.752, 0.931, 10.267], [3.127, 9.252, 3.153], [2.158, 3.277, 6.602], [2.302, 9.093, 0.238], [0.434, 0.343, 0.808], [10.6, 4.785, 8.141], [1.838, 9.572, 8.606], [4.603, 8.696, 8.107], [3.263, 4.47, 4.292], [7.692, 9.67, 4.505], [4.772, 8.845, 10.645], [4.095, 6.451, 2.057], [0.603, 1.174, 8.343], [7.145, 1.086, 5.45], [9.383, 8.025, 2.135], [6.615, 6.018, 7.949], [10.093, 2.645, 1.094], [9.844, 0.744, 3.036], [9.029, 6.348, 7.034], [10.86, 7.718, 5.307], [7.092, 6.563, 1.851], [1.25, 6.671, 8.805], [1.206, 3.193, 9.918], [5.637, 9.048, 2.357], [9.009, 1.605, 10.031], [8.367, 6.811, 4.236], [9.603, 5.188, 2.384], [6.108, 1.353, 10.881]], "Sc": [[3.977, 8.342, 1.5], [6.182, 10.486, 0.844], [7.929, 10.306, 6.42], [7.686, 3.11, 5.521], [2.038, 10.58, 1.641], [1.546, 8.34, 4.247], [2.478, 2.203, 8.523], [7.735, 4.971, 3.291], [0.832, 8.346, 9.975], [0.298, 0.111, 4.381], [7.272, 6.583, 6.039], [8.502, 5.293, 8.765]], "Zr": [[8.276, 3.237, 0.214], [0.021, 1.67, 10.419], [3.462, 10.092, 9.488], [9.938, 9.969, 1.61], [10.781, 3.504, 6.398], [0.242, 10.421, 7.315], [10.922, 6.783, 7.186], [6.086, 7.778, 9.279], [7.782, 0.587, 3.508], [4.356, 8.514, 6.131], [0.539, 5.173, 10.08], [2.831, 5.312, 6.002], [5.401, 5.256, 1.046], [5.158, 1.091, 6.567], [4.296, 2.063, 0.266], [8.721, 9.205, 9.17], [10.261, 2.894, 3.182], [2.335, 2.588, 4.437]]}}, "structure_relaxed_by_dft": {"cubic_cell_side_angstrom": 10.985, "positions_angstrom": {"Hf": [[7.438, 8.359, 3.034], [2.491, 5.072, 2.253], [4.297, 0.039, 3.498], [10.38, 6.093, 4.16], [7.73, 1.779, 8.463], [9.057, 6.466, 0.772], [5.469, 4.393, 8.548]], "N": [[7.939, 10.198, 1.886], [9.642, 4.223, 4.867], [0.392, 2.117, 4.923], [7.27, 3.635, 9.404], [4.073, 3.737, 1.432], [9.429, 4.78, 10.603]], "O": [[1.256, 3.532, 2.836], [4.842, 10.279, 5.369], [5.958, 0.838, 2.753], [6.066, 2.869, 7.154], [10.515, 8.601, 8.132], [5.846, 7.616, 5.132], [8.936, 2.708, 7.142], [2.319, 0.829, 3.293], [1.228, 6.507, 3.254], [4.184, 1.694, 4.822], [7.447, 8.576, 7.574], [2.818, 7.366, 5.628], [9.07, 10.868, 8.13], [7.046, 9.478, 10.171], [1.453, 10.044, 5.718], [8.107, 2.716, 3.488], [0.539, 9.622, 2.92], [5.322, 5.935, 10.144], [4.172, 5.364, 7.355], [6.539, 0.27, 7.796], [10.835, 6.959, 0.066], [0.754, 5.367, 5.837], [8.13, 7.114, 9.936], [4.033, 0.111, 1.332], [6.822, 4.812, 5.098], [1.956, 5.443, 0.453], [6.982, 4.073, 1.523], [3.702, 0.636, 7.872], [4.128, 3.121, 9.423], [10.129, 9.471, 10.624], [9.885, 10.686, 5.774], [2.742, 0.933, 10.265], [3.113, 9.263, 3.129], [2.183, 3.285, 6.626], [2.298, 9.089, 0.243], [0.427, 0.341, 0.81], [10.616, 4.79, 8.156], [1.814, 9.601, 8.617], [4.616, 8.683, 8.074], [3.263, 4.473, 4.272], [7.702, 9.692, 4.505], [4.76, 8.843, 10.634], [4.091, 6.452, 2.075], [0.589, 1.213, 8.312], [7.142, 1.093, 5.455], [9.347, 8.018, 2.154], [6.644, 6.014, 7.958], [10.09, 2.646, 1.089], [9.845, 0.752, 3.029], [9.054, 6.346, 7.029], [10.885, 7.714, 5.318], [7.075, 6.558, 1.885], [1.271, 6.678, 8.819], [1.213, 3.195, 9.935], [5.615, 9.069, 2.356], [8.995, 1.595, 10.033], [8.388, 6.793, 4.254], [9.602, 5.173, 2.408], [6.118, 1.369, 10.875]], "Sc": [[3.961, 8.341, 1.487], [6.187, 10.481, 0.832], [7.926, 10.297, 6.417], [7.695, 3.112, 5.538], [2.028, 10.579, 1.636], [1.551, 8.335, 4.246], [2.473, 2.219, 8.522], [7.721, 4.957, 3.297], [0.835, 8.344, 9.991], [0.285, 0.109, 4.392], [7.302, 6.588, 6.054], [8.511, 5.277, 8.777]], "Zr": [[8.251, 3.202, 0.228], [0.012, 1.674, 10.428], [3.465, 10.103, 9.459], [9.927, 9.956, 1.619], [10.787, 3.483, 6.424], [0.223, 10.432, 7.328], [10.947, 6.785, 7.198], [6.074, 7.778, 9.279], [7.777, 0.601, 3.504], [4.435, 8.472, 6.086], [0.536, 5.168, 10.094], [2.838, 5.299, 5.992], [5.386, 5.262, 1.057], [5.154, 1.099, 6.555], [4.287, 2.066, 0.265], [8.722, 9.18, 9.18], [10.26, 2.898, 3.183], [2.349, 2.583, 4.405]]}}, "run_times": ["melt and quench on the learned potential PET-MAD-S 1.6 (with VASP's single points, to correct its pressure), 6 runs (100 to 102 atoms): 6,323 to 13,304 s each on 4 vCPUs (AMD EPYC).", "r²SCAN+rVV10 relaxation in VASP, 6 runs (100 to 102 atoms): 219 to 1,460 s each on 16 vCPUs (AMD EPYC).", "r²SCAN response to a field in VASP, 4 runs (100 to 102 atoms): 2,042 to 2,421 s each on 16 vCPUs (AMD EPYC).", "r²SCAN+rVV10 force constants in VASP, 4 runs (100 to 102 atoms): 340 to 833 s each on 16 vCPUs (AMD EPYC, Intel Xeon).", "r²SCAN+rVV10 elastic constants in VASP, 6 runs (100 to 102 atoms): 847 to 1,505 s each on 16 vCPUs (AMD EPYC, Intel Xeon).", "HSE06 levels in VASP, 4 runs (100 to 102 atoms): 127 to 311 s each on 16 vCPUs (AMD EPYC, Intel Xeon).", "r²SCAN optical spectrum in VASP, 4 runs (100 to 102 atoms): 420 to 860 s each on 16 vCPUs (AMD EPYC, Intel Xeon)."]}